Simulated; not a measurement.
{"formula": "Zr2Ni", "space_group": "I4/mcm", "property": "relaxed structure and ground state", "method": {"name": "r²SCAN0", "program": "dft", "in_general": "The crystal is relaxed with density functional theory in a plane-wave PAW code, using r²SCAN0, a hybrid of r²SCAN with a quarter of exact exchange, with spin. DFT starts from a learned potential's guess (PET-MAD or PET-OMat) where that lies near the starting structure, and from the starting structure too where the guess goes far. A few collinear magnetic orders are tried wherever a moment survives, and the relaxation keeps the starting symmetry unless such an order lowers it. All this is at 0 K, for perfectly ordered crystals, without zero-point energy, spin–orbit coupling, a Hubbard U or long-range dispersion forces. Here r²SCAN relaxes each crystal first and searches its magnetic orders. r²SCAN0 then relaxes it again on a coarser k-mesh, and its energy is corrected to the usual mesh by the change that r²SCAN shows between the two. In HSE06, where we tested it, that leaves an error of about 2 meV per atom in an insulator, and up to 20 in a metal. Where both functionals give a crystal no moments and a gap of over 0.15 eV, and r²SCAN shows that the coarser mesh displaces its structure, that is corrected in the same way.", "caveats": ["Elemental Ni's magnetic order and energy are in doubt, since its d orbitals have several states. In our tests in HSE06, a ferromagnet of lower symmetry lay 0.05 eV per atom below the cubic one that was compared.", "In a magnetic alloy or element, r²SCAN0 has several states of the d orbitals, and one of lower symmetry may lie below this one. In our tests in HSE06 one did in four of eight such metals, by 0.04 to 0.21 eV per atom."]}, "notes": ["In a magnetic alloy or element, r²SCAN0 has several states of the d orbitals, and one of lower symmetry may lie below this one. In our tests in HSE06 one did in four of eight such metals, by 0.04 to 0.21 eV per atom.", "r²SCAN0 began from r²SCAN's result, and ran on a coarser k-mesh. Its energy is corrected to the usual mesh by the change that r²SCAN shows between the two, which in a metal leaves it uncertain by 5 to 20 meV per atom.", "Elemental Ni's magnetic order and energy are in doubt, since its d orbitals have several states. In our tests in HSE06, a ferromagnet of lower symmetry lay 0.05 eV per atom below the cubic one that was compared."], "values": {"volume_Å3_per_atom": 18.58, "density_g_per_cm3": 7.18, "formation_energy_eV_per_atom": -0.208, "band_gap_eV": 0.0, "magnetic_order": "ferrimagnetic", "net_spin_moment_μB_per_formula_unit": 0.1, "largest_atomic_spin_moment_μB": 0.47}, "structure": {"cell": {"a": 6.381, "c": 5.477}, "sites": [["Zr", "8h", 0.1687, 0.6687, 0], ["Ni", "4a", 0, 0, 0.25]], "relaxed_in": "r²SCAN0", "starting_structure": "a measured one from the Crystallography Open Database", "before_relaxation": {"space_group": "I4/mcm", "cell": {"a": 6.487, "c": 5.266}, "sites": [["Zr", "8h", 0.1641, 0.6641, 0], ["Ni", "4a", 0, 0, 0.25]]}}, "measured": ["Measured at an unlisted temperature: a = 6.487 Å and c = 5.266 Å (Zeitschrift für Physikalische Chemie (Frankfurt Am Main) 163, 219, 1989; COD 1539772). The relaxed volume is 0.6% larger. In the measured cell, the relaxed fractional coordinates put every atom within 0.05 Å of its measured place."], "notes_on_the_results": {"notes": ["Relaxed Zr₂Ni: space group I4/mcm, 6 atoms in the primitive cell, 18.58 Å³ per atom, 7.18 g/cm³", "Neighbours: Zr has 4 Ni at 2.74 Å and 11 Zr at 3.04 to 3.48 Å. Ni has 2 Ni at 2.74 Å and 8 Zr at 2.74 Å.", "Formation energy: −0.208 eV per atom, from ω-Zr (space group P6/mmm; r²SCAN0 puts this form 18 meV per atom lower than hcp Zr) and fcc Ni (space group Fm-3m, antiferromagnetic in the lowest state that our search found in r²SCAN0, unlike the real metal).", "Magnetism: ferrimagnetic, with a net moment of 0.10 μB per formula unit (μ₀M = 0.020 T). The moments within atomic spheres, whose radii are about 0.4 of each atom's shortest bond and so grow with it, are Zr −0.08, Ni 0.47 μB. They are largely cancelled by an opposed spin that is spread over the other atoms and between them. r²SCAN gives smaller moments or none. These came from a start with parallel high spins in r²SCAN0, which ended 9 meV per atom below its run from r²SCAN's state, before any atom moved. Opposed spins of that size weren't tried, so they may lie lower.", "r²SCAN had relaxed the crystal to 18.31 Å³ per atom.", "Band gap (r²SCAN0): none, so it is a metal."]}, "run_times": {"this_calculation": ["r²SCAN single point, 23 runs: from 5 s (6 atoms, 5×5×5 k-mesh) to 3.2 min (6 atoms, 7×7×7 k-mesh, spin-polarised, light settings) on 4 vCPUs, summing to 27 min.", "r²SCAN relaxation (6 atoms, 7×7×7 k-mesh, 6 steps): 63 s on 4 vCPUs (Intel Xeon).", "r²SCAN0 single point, 3 runs (6 atoms, 5×5×5 k-mesh): from 64 s to 5.9 min (spin-polarised) on 16 vCPUs (AMD EPYC), summing to 9.7 min.", "r²SCAN0 relaxation, 2 runs (6 atoms, 5×5×5 k-mesh, 6 steps): 4.4 min and 12 min (spin-polarised) on 16 vCPUs (AMD EPYC).", "Together these used 8.9 vCPU-hours."]}}